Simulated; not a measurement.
{"material": "amorphous TiO₂ on GaN", "family": "amorphous insulators on GaN and silicon carbide", "design": {"channel": "GaN", "host": "Ti", "guest": null, "share": 0.4, "nitrogen": 0}, "what": "one cell of amorphous TiO₂", "formula": "Ti35O70", "method": "Quenched from the melt with the learned potential PET-MAD, which also gave the vibrations, and relaxed with its cell in r²SCAN (our DFT code). The gap with vibrations is from one snapshot, so its difference from the gap at rest is noisy. A gap is at Γ. It passes over one filled level for every 20 anions, and up to as many empty ones that are spread over fewer than ten atoms. The number of empty levels that are passed over is 1 in r²SCAN, 1 in HSE06, and in dielectric-dependent PBE0 1 at rest and 4 in the snapshot. So those four gaps may not all end on the same level. With 1 empty level passed over in each, and the same filled ones, the gaps would be 3.32, 4.49, 4.93 and 4.57 eV. Our DFT code is version 0.2.0, and VASP is version 6.6.1, in our patched build r10. PET-MAD gives forces in two ways, as the gradient of its energy and by a quicker direct prediction, which needn't agree with it. This cell was quenched with the gradient, and the glasses in the method's own check against measurements with the direct forces. The optical permittivity is from r²SCAN in VASP.", "check_against_measurements": {"summary": "Barriers for holes were compared with 18 photoemission values from three groups, mostly of simple oxides on GaN. A change of insulator within one group's values was 0.63 eV off, against 1.03 eV for predicting no change, but among the metal oxides alone it was hardly better than predicting no change. Barriers for electrons failed the same check (1.6 eV off, no better than no change), and oxynitrides, the interface's own dipole and the other properties are unchecked.", "properties": {"barrier for holes": {"bar": "missed, with an error in a change of 0.63 eV, where 0.5 was allowed and predicting no change gives 1.03", "least_change_taken_as_resolved": "0.65 eV"}}, "failed": {"barrier for electrons": "an error in a change of 1.63 eV, against a bar of 0.50 and 1.60 for predicting no change"}}, "known_limit": "Against 12 measured cases on GaN and SiC, ten of this method's conduction edges were within about 0.8 eV, as often high as low. MgO's was about 3 eV too low, and that of an oxide of Al and Ti 1.5 eV too high. So a change in the barrier for electrons between insulators was no better than predicting none.", "caveats": ["By our own rule, a cell is partly crystallised if its cations' strongest Bragg peak is over half a perfect crystal's. Glassy ones have 0.15 to 0.4 of it, and some lie between.", "The hybrid's gaps of these glasses can miss those of real films by about 2 eV either way. Silica's is 9.9 eV against a measured 8.9 (Afanas'ev and Stesmans, 2000), and MgO's barriers on GaN are 2.3 eV for holes and 0.1 for electrons, against a measured 1.2 and 2.8 (Supardan and colleagues, 2019)."], "quench_ps": 14.4, "partly_crystallised": false, "density_g_cm3": 3.311, "optical_permittivity_zz": 4.645, "gap_ev": {"r2scan": 3.32, "hse06": 4.494, "dielectric_dependent_pbe0": 4.93, "dielectric_dependent_pbe0_with_vibrations": 4.793}, "cations": {"Ti": {"anions_around": 5.229, "median_bond_angstrom": 1.908}}, "largest_force_left_ev_angstrom": 0.055, "structure_from_learned_potential": {"lattice_angstrom": [[11.201, 0.0, 0.0], [0.0, 11.201, 0.0], [0.0, 0.0, 11.201]], "sites_fractional": [["Ti", 0.2, 0.7132, 0.8919], ["O", 0.1253, 0.5981, 0.985], ["O", 0.7533, 0.4199, 0.7551], ["Ti", 0.9068, 0.0821, 0.1091], ["O", 0.8671, 0.2353, 0.0888], ["O", 0.8232, 0.9325, 0.416], ["O", 0.5849, 0.1242, 0.5104], ["O", 0.5357, 0.0444, 0.7109], ["O", 0.3037, 0.3382, 0.2625], ["O", 0.6024, 0.7668, 0.9442], ["O", 0.7083, 0.4235, 0.4014], ["O", 0.3593, 0.8155, 0.3467], ["O", 0.5066, 0.4225, 0.1429], ["O", 0.567, 0.2665, 0.7465], ["Ti", 0.7197, 0.7661, 0.8383], ["Ti", 0.3964, 0.7019, 0.2379], ["Ti", 0.0422, 0.5407, 0.5373], ["O", 0.7283, 0.2831, 0.5727], ["Ti", 0.7707, 0.4519, 0.5663], ["Ti", 0.8433, 0.0756, 0.8192], ["O", 0.9428, 0.04, 0.9531], ["Ti", 0.6566, 0.1473, 0.6615], ["Ti", 0.3066, 0.2725, 0.7057], ["O", 0.6917, 0.5655, 0.202], ["O", 0.6705, 0.7238, 0.4589], ["O", 0.2025, 0.7144, 0.7287], ["O", 0.4875, 0.5988, 0.33], ["Ti", 0.3534, 0.2303, 0.3693], ["O", 0.8181, 0.899, 0.8513], ["O", 0.0805, 0.3568, 0.0594], ["O", 0.4934, 0.8734, 0.5411], ["O", 0.6316, 0.7612, 0.7042], ["Ti", 0.4425, 0.021, 0.5727], ["Ti", 0.5843, 0.4818, 0.2866], ["O", 0.3606, 0.1726, 0.8129], ["Ti", 0.4005, 0.2952, 0.1319], ["O", 0.411, 0.1508, 0.2305], ["O", 0.845, 0.745, 0.0379], ["O", 0.7282, 0.1711, 0.316], ["Ti", 0.195, 0.0793, 0.5416], ["Ti", 0.4356, 0.5158, 0.9917], ["O", 0.8639, 0.5875, 0.5186], ["Ti", 0.8242, 0.7448, 0.456], ["Ti", 0.9403, 0.3769, 0.1329], ["Ti", 0.5735, 0.4281, 0.7404], ["Ti", 0.6508, 0.2604, 0.4242], ["O", 0.1483, 0.207, 0.6482], ["Ti", 0.396, 0.9623, 0.2817], ["O", 0.5075, 0.3236, 0.374], ["O", 0.9364, 0.2102, 0.7821], ["Ti", 0.8325, 0.6347, 0.1593], ["Ti", 0.4633, 0.8379, 0.995], ["Ti", 0.0251, 0.2018, 0.3645], ["Ti", 0.9229, 0.9979, 0.5383], ["O", 0.0863, 0.9968, 0.4264], ["O", 0.9996, 0.4457, 0.8403], ["O", 0.4509, 0.852, 0.155], ["O", 0.9648, 0.3313, 0.2901], ["O", 0.2404, 0.9717, 0.2105], ["O", 0.2587, 0.621, 0.2129], ["O", 0.8039, 0.0512, 0.6543], ["O", 0.3071, 0.8154, 0.9457], ["O", 0.9324, 0.1551, 0.489], ["O", 0.1868, 0.3459, 0.8128], ["O", 0.6245, 0.5188, 0.6069], ["O", 0.7, 0.1277, 0.8497], ["O", 0.1797, 0.2122, 0.413], ["O", 0.9771, 0.5529, 0.1834], ["Ti", 0.5488, 0.7266, 0.5728], ["O", 0.0621, 0.9701, 0.6419], ["O", 0.294, 0.9921, 0.6337], ["O", 0.4087, 0.6441, 0.6022], ["O", 0.3157, 0.5736, 0.8664], ["O", 0.7784, 0.9952, 0.1547], ["O", 0.9526, 0.4013, 0.601], ["O", 0.566, 0.9703, 0.3108], ["O", 0.8523, 0.7193, 0.298], ["O", 0.1752, 0.491, 0.6254], ["O", 0.8239, 0.6412, 0.8234], ["O", 0.3449, 0.048, 0.4213], ["O", 0.09, 0.7764, 0.3], ["O", 0.3994, 0.4218, 0.7029], ["O", 0.0693, 0.7002, 0.5566], ["Ti", 0.1597, 0.4417, 0.9479], ["Ti", 0.1076, 0.6226, 0.2644], ["O", 0.5564, 0.4996, 0.8846], ["O", 0.0105, 0.9084, 0.1136], ["O", 0.4906, 0.2244, 0.0077], ["O", 0.0469, 0.8043, 0.8582], ["Ti", 0.7158, 0.0092, 0.3047], ["O", 0.0128, 0.0968, 0.2359], ["Ti", 0.8466, 0.4899, 0.8696], ["Ti", 0.0361, 0.3165, 0.7219], ["Ti", 0.0988, 0.9364, 0.262], ["Ti", 0.3032, 0.5678, 0.6918], ["O", 0.0996, 0.5238, 0.3917], ["O", 0.3581, 0.2102, 0.5598], ["O", 0.4903, 0.9885, 0.9478], ["O", 0.3135, 0.3969, 0.0199], ["Ti", 0.9419, 0.8614, 0.9732], ["O", 0.4424, 0.6503, 0.0698], ["O", 0.8965, 0.8266, 0.6023], ["Ti", 0.5087, 0.1336, 0.8792], ["Ti", 0.05, 0.8091, 0.6751], ["O", 0.8335, 0.4757, 0.0336]]}, "structure_after_r2scan": {"lattice_angstrom": [[11.081, -0.123, -0.049], [-0.123, 11.073, 0.27], [-0.049, 0.27, 11.433]], "sites_fractional": [["Ti", 0.2031, 0.7132, 0.8918], ["O", 0.128, 0.5947, 0.9846], ["O", 0.7535, 0.4269, 0.7518], ["Ti", 0.9042, 0.0853, 0.1083], ["O", 0.8614, 0.2387, 0.0893], ["O", 0.8231, 0.9387, 0.4138], ["O", 0.5865, 0.1224, 0.5136], ["O", 0.5324, 0.0421, 0.7132], ["O", 0.3034, 0.3285, 0.2521], ["O", 0.6129, 0.7617, 0.9506], ["O", 0.7057, 0.4288, 0.4033], ["O", 0.3639, 0.8016, 0.3512], ["O", 0.5103, 0.4143, 0.1384], ["O", 0.565, 0.2657, 0.7467], ["Ti", 0.7302, 0.7656, 0.8445], ["Ti", 0.3944, 0.699, 0.2355], ["Ti", 0.0389, 0.5474, 0.5366], ["O", 0.7261, 0.2871, 0.5751], ["Ti", 0.7683, 0.457, 0.5669], ["Ti", 0.8498, 0.0787, 0.814], ["O", 0.941, 0.0463, 0.956], ["Ti", 0.6564, 0.1469, 0.6637], ["Ti", 0.3105, 0.2653, 0.7065], ["O", 0.695, 0.5561, 0.1906], ["O", 0.6641, 0.7307, 0.4636], ["O", 0.1899, 0.7042, 0.7341], ["O", 0.4883, 0.5888, 0.3214], ["Ti", 0.3533, 0.2235, 0.3637], ["O", 0.8319, 0.9006, 0.8418], ["O", 0.0787, 0.3571, 0.0577], ["O", 0.4953, 0.8711, 0.5503], ["O", 0.6364, 0.7571, 0.7142], ["Ti", 0.4416, 0.018, 0.5764], ["Ti", 0.5845, 0.4746, 0.2822], ["O", 0.3579, 0.1594, 0.8154], ["Ti", 0.4047, 0.2838, 0.1276], ["O", 0.4131, 0.1433, 0.23], ["O", 0.8446, 0.7506, 0.0262], ["O", 0.7286, 0.1762, 0.3176], ["Ti", 0.1928, 0.0799, 0.546], ["Ti", 0.4398, 0.5129, 0.9929], ["O", 0.8617, 0.5941, 0.5078], ["Ti", 0.8178, 0.7534, 0.4489], ["Ti", 0.9382, 0.3821, 0.1261], ["Ti", 0.5735, 0.4307, 0.7426], ["Ti", 0.6541, 0.2595, 0.4265], ["O", 0.1499, 0.2093, 0.6469], ["Ti", 0.3956, 0.9539, 0.2896], ["O", 0.5092, 0.3178, 0.3687], ["O", 0.9437, 0.2167, 0.7792], ["Ti", 0.8268, 0.6489, 0.16], ["Ti", 0.4728, 0.8323, 0.9986], ["Ti", 0.0245, 0.2053, 0.3597], ["Ti", 0.9214, 0.0007, 0.5383], ["O", 0.0791, 0.9951, 0.4343], ["O", 0.0111, 0.4514, 0.8325], ["O", 0.4422, 0.8521, 0.1553], ["O", 0.9664, 0.3367, 0.2835], ["O", 0.2335, 0.9677, 0.2255], ["O", 0.2483, 0.6317, 0.2071], ["O", 0.804, 0.0556, 0.6531], ["O", 0.3242, 0.8128, 0.9311], ["O", 0.932, 0.162, 0.4846], ["O", 0.1933, 0.34, 0.8139], ["O", 0.6199, 0.5252, 0.6066], ["O", 0.7054, 0.1276, 0.8442], ["O", 0.1816, 0.21, 0.4116], ["O", 0.9677, 0.5629, 0.1847], ["Ti", 0.5517, 0.7232, 0.5856], ["O", 0.0543, 0.9715, 0.6488], ["O", 0.2886, 0.9827, 0.6326], ["O", 0.4034, 0.6461, 0.6137], ["O", 0.3146, 0.5669, 0.8674], ["O", 0.7718, 0.9996, 0.1557], ["O", 0.9454, 0.41, 0.6033], ["O", 0.5652, 0.9656, 0.3161], ["O", 0.8312, 0.7361, 0.2885], ["O", 0.1678, 0.4836, 0.6273], ["O", 0.8435, 0.6498, 0.8148], ["O", 0.3474, 0.0428, 0.4225], ["O", 0.0743, 0.773, 0.3146], ["O", 0.3973, 0.4193, 0.7049], ["O", 0.0667, 0.7051, 0.5635], ["Ti", 0.1638, 0.4401, 0.9437], ["Ti", 0.1002, 0.6251, 0.2688], ["O", 0.5564, 0.5003, 0.8823], ["O", 0.0103, 0.9094, 0.1185], ["O", 0.4916, 0.221, 0.003], ["O", 0.0589, 0.815, 0.8652], ["Ti", 0.7148, 0.0135, 0.303], ["O", 0.0066, 0.0969, 0.2386], ["Ti", 0.8569, 0.4935, 0.8609], ["Ti", 0.047, 0.3255, 0.7174], ["Ti", 0.0886, 0.9366, 0.2714], ["Ti", 0.2959, 0.5625, 0.6986], ["O", 0.0997, 0.5248, 0.3964], ["O", 0.3573, 0.2009, 0.5623], ["O", 0.5091, 0.9848, 0.9508], ["O", 0.3159, 0.3913, 0.0186], ["Ti", 0.9522, 0.8693, 0.9745], ["O", 0.4432, 0.6457, 0.0718], ["O", 0.8908, 0.8263, 0.5969], ["Ti", 0.5116, 0.1333, 0.8789], ["Ti", 0.0385, 0.8062, 0.682], ["O", 0.8401, 0.4766, 0.0183]]}, "run_times": ["r²SCAN and HSE06 on the channel's crystal in our DFT code (4 atoms): 11 s on 16 vCPUs (Intel Xeon).", "melt and quench of the insulator on the channel with PET-MAD, 10 runs (285 atoms): 638 to 1,809 s each on 16 vCPUs (AMD EPYC, Intel Xeon).", "r²SCAN relaxation of the stack in our DFT code, 10 runs (375 atoms): 425 to 1,626 s each on 16 vCPUs (AMD EPYC, Intel Xeon).", "melt, quench and vibrations of the glass with PET-MAD, on its energy's gradient, 6 runs (105 atoms): 2,261 to 3,244 s each on 4 vCPUs (Intel Xeon).", "r²SCAN relaxation of the glass in our DFT code, 6 runs (105 atoms): 160 to 539 s each on 16 vCPUs (AMD EPYC).", "levels of the glass in our DFT code, once with HSE06 and twice with dielectric-dependent PBE0, 6 runs (105 atoms): 272 to 1,364 s each on 16 vCPUs (AMD EPYC, Intel Xeon)."]}